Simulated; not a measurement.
{"material": "amorphous SiO₂/largely crystalline HfO₂ with an oxide layer of 75% Ce and 25% Lu", "family": "dipole layers between amorphous silica and largely crystalline hafnia", "design": {"dopant": "Lu", "codopant": "Ce", "share": 75}, "added_cations_1e14_per_cm2": {"Ce": 5.44, "Lu": 1.81}, "method": "Learned potentials made this structure. NEP89 quenched the two films, and PET-MAD relaxed them, and then, with every mass set to 25 u, melted the middle of the stack at 5000 K, held it at 3200 K for 4.5 ps, cooled it to 1400 K in 9 ps and then to 100 K, and relaxed it. r²SCAN at 500 eV (PAW, Γ point, dipole correction) then relaxed it for up to 12 steps, towards 0.12 eV/Å. Atoms tagged 0 stayed where the potentials put them, and those tagged 2 moved as one body. The undoped stacks' and crystalline oxides' values were calculated beforehand in the DFT code, with the same PAW files. A threshold shift is the vacuum step of a blank, which is the same stack with a layer of HfO₂, less this stack's.", "check_against_measurements": "This method missed its check: for six elements, differences between mean shifts were 0.32 V off, where 0.25 was allowed and predicting no change gives 0.44. That supports a large change's direction, and not its size. The other quantities are unchecked. No measured shift was compared for Ce. No measured shift was compared for Lu.", "limits": "There is no silicon channel, gate metal or fixed charge, and the layer was put at the interface by hand. The potentials have no explicit long-range electrostatics. PET-MAD's energies favour large dipoles more than r²SCAN's do, so it probably exaggerates differences between layers. The slab's free faces can set its gap. The melt's height is fixed by an assumed volume for each oxide, which the added thickness mostly repeats.", "note": "This is one small glass. Its step scatters from glass to glass by 0.6 to 1.2 V, depending on the layer, so only the mean of many is a prediction. A state's shares are as the DFT code divides it among the atoms, and another division would give other shares.", "zero_of_the_shifts": "The blank only adds HfO₂ to HfO₂, which should shift nothing, yet its vacuum step lies 0.26 ± 0.05 V from that of the stack with no layer, for an unknown cause. So the zero of these shifts is unsure by about that much, and those from the blank were mostly more negative than the measured ones.", "threshold_shift_of_all_cells_V": {"mean": -0.427, "standard_error": 0.062, "cells": 127, "mean_from_the_stack_with_no_layer": -0.159}, "r2SCAN": {"vacuum_step_hafnia_less_silica_eV": -1.29, "slab_gap_eV": 1.272, "highest_filled_state_shares": {"O": 0.95, "Si": 0.0, "Hf": 0.04, "Ce": 0.01, "Lu": 0.0}, "lowest_empty_state_shares": {"O": 0.06, "Si": 0.0, "Hf": 0.01, "Ce": 0.93, "Lu": 0.0}, "threshold_shift_V": 0.199, "largest_force_left_eV_per_angstrom": 0.098, "dopants": {"Ce": {"effective_coordination_number": 5.24, "oxygen_bond_angstrom": 2.243, "share_of_its_oxygens_on_Si": 0.26, "share_of_its_oxygens_on_Hf": 0.67}, "Lu": {"effective_coordination_number": 5.89, "oxygen_bond_angstrom": 2.214, "share_of_its_oxygens_on_Si": 0.36, "share_of_its_oxygens_on_Hf": 0.55}}, "Si_O_Si_bridges": 43, "oxygens_on_one_Si": 10, "O_O_bonds": 0}, "structure_from_the_learned_potentials": {"cell_angstrom": [10.5, 10.5, 30.0], "elements": "O O O Si O O Si Si O O O O O O Si O O Si Si O O O Si O O Si Si Si Si O O O Si Si O O O O O O O O O Si O Si O O O O O O Si Si Si O Si O Si O Si O O Si O Si Si O O O O O O O Hf Hf O O O Hf O O O Hf O Hf Hf O O O O Hf O Hf O O Hf O Hf O Hf O O Hf O Hf O O O O O O Hf O O O O Hf Hf Hf O O O O O Hf O Hf O O O Hf Hf Hf O O Hf O Hf O O O O O O Ce Ce Ce O Lu O O Ce O O O O O Ce O O O O Lu O O Ce", "tags": "01010100010011000111100111110000001010000111001100110011100000001111001121211112211112222111111121111222212212222111221122211112121121122122112111111111111111111111111", "positions_angstrom": [[1.491, 1.993, 9.076], [3.252, 3.521, 13.281], [9.067, 2.102, 5.57], [6.041, 7.971, 11.742], [9.126, 8.83, 7.728], [0.709, 0.076, 16.449], [10.117, 4.784, 8.452], [3.852, 3.66, 6.739], [1.049, 8.034, 7.794], [5.041, 8.303, 10.533], [8.272, 7.332, 5.727], [5.706, 0.946, 8.297], [7.054, 2.177, 10.001], [0.194, 10.178, 9.284], [5.2, 6.271, 7.354], [8.322, 10.027, 5.532], [3.523, 3.583, 8.299], [0.691, 0.988, 10.119], [10.338, 10.488, 15.059], [0.3, 4.092, 12.323], [9.071, 9.366, 11.909], [2.605, 4.09, 5.827], [10.39, 8.672, 8.73], [1.536, 0.39, 11.35], [7.541, 7.343, 11.329], [7.06, 2.487, 11.599], [7.726, 10.229, 11.674], [9.751, 3.516, 11.28], [1.323, 4.971, 6.201], [8.034, 4.657, 5.924], [4.728, 7.453, 6.348], [4.507, 6.543, 8.801], [7.152, 0.854, 9.048], [3.943, 8.838, 6.644], [2.542, 7.466, 10.35], [4.949, 4.838, 6.649], [9.948, 4.662, 10.041], [9.481, 3.463, 7.748], [6.614, 1.457, 5.851], [8.233, 0.871, 7.829], [0.058, 4.29, 5.462], [7.428, 10.143, 10.07], [2.081, 6.113, 13.454], [3.836, 7.844, 9.493], [1.112, 4.947, 7.829], [1.286, 8.006, 6.182], [10.01, 1.991, 10.703], [0.867, 0.489, 13.877], [4.82, 10.1, 6.217], [6.773, 6.34, 7.615], [3.587, 2.364, 10.743], [9.951, 7.713, 9.969], [9.26, 3.594, 6.131], [5.319, 1.043, 6.707], [2.696, 3.044, 9.57], [5.608, 2.673, 12.294], [2.09, 0.062, 12.864], [9.29, 6.03, 7.812], [9.034, 8.709, 6.103], [0.013, 8.662, 5.454], [8.076, 6.075, 6.731], [2.578, 8.879, 5.793], [1.52, 6.485, 5.704], [8.101, 0.973, 6.206], [6.532, 9.412, 12.43], [3.957, 2.412, 12.341], [9.128, 7.809, 11.378], [5.467, 7.266, 13.069], [3.565, 8.89, 8.223], [4.25, 2.17, 6.311], [2.484, 9.038, 13.161], [9.545, 6.95, 17.076], [6.991, 5.388, 23.84], [3.26, 1.692, 18.963], [4.279, 5.626, 23.94], [2.386, 3.489, 18.441], [2.348, 3.297, 16.464], [9.156, 2.845, 17.197], [0.732, 2.346, 18.88], [4.396, 1.723, 23.979], [8.303, 0.274, 23.982], [1.948, 7.375, 15.738], [7.871, 3.909, 20.869], [2.863, 7.533, 17.466], [1.186, 8.365, 18.305], [7.061, 7.316, 23.153], [1.497, 3.582, 22.371], [5.358, 7.338, 24.373], [0.077, 3.506, 23.959], [6.143, 6.644, 20.392], [1.927, 5.698, 18.164], [4.776, 8.616, 20.345], [8.594, 6.406, 14.552], [5.274, 9.64, 17.287], [8.408, 1.256, 21.594], [9.61, 4.926, 19.026], [9.654, 9.096, 23.775], [9.755, 8.963, 14.77], [5.262, 1.899, 19.394], [5.375, 3.548, 20.562], [9.953, 9.073, 20.505], [8.12, 8.074, 24.546], [8.406, 6.199, 22.009], [9.27, 5.125, 23.534], [5.786, 1.972, 22.546], [0.264, 6.577, 18.822], [2.81, 2.132, 22.898], [4.99, 5.413, 22.125], [4.467, 4.03, 18.277], [2.425, 5.038, 23.377], [3.074, 0.015, 24.139], [8.578, 9.029, 22.064], [6.481, 3.894, 22.392], [6.269, 8.723, 18.785], [3.51, 9.576, 21.818], [2.57, 4.237, 20.503], [10.353, 6.785, 24.019], [4.269, 8.952, 23.609], [2.375, 4.422, 14.857], [7.69, 7.758, 17.71], [4.727, 3.673, 24.454], [5.587, 0.033, 24.1], [8.114, 3.313, 23.438], [6.536, 6.944, 16.123], [8.832, 7.635, 19.46], [7.934, 5.734, 20.086], [7.254, 2.007, 18.76], [9.481, 1.818, 23.316], [3.99, 5.495, 15.51], [0.302, 0.368, 23.927], [3.701, 9.256, 18.607], [4.341, 5.378, 20.094], [6.923, 0.133, 22.474], [5.459, 5.229, 16.88], [7.24, 5.75, 18.112], [2.972, 7.366, 23.835], [1.783, 0.236, 22.406], [0.541, 7.321, 20.7], [1.389, 6.843, 22.628], [5.894, 8.787, 22.206], [0.424, 1.913, 21.806], [0.194, 5.121, 22.036], [0.931, 8.812, 22.742], [5.632, 0.267, 20.479], [10.077, 7.002, 12.381], [1.382, 5.894, 11.397], [1.437, 0.207, 18.405], [7.515, 8.044, 14.502], [7.726, 1.177, 12.32], [0.251, 7.017, 14.543], [3.47, 0.977, 12.964], [9.603, 10.489, 19.124], [7.508, 1.695, 16.502], [2.179, 4.398, 10.268], [3.474, 7.122, 20.724], [7.206, 9.408, 16.437], [0.376, 4.945, 15.325], [6.853, 3.844, 16.129], [9.178, 2.315, 19.646], [5.397, 1.087, 17.299], [4.502, 6.541, 18.214], [8.188, 3.641, 11.773], [1.19, 10.16, 20.551], [3.552, 7.583, 14.212], [4.167, 8.601, 16.044], [8.997, 0.924, 15.171], [8.986, 4.826, 16.439]]}, "structure_after_r2SCAN": {"cell_angstrom": [10.5, 10.5, 30.0], "elements": "O O O Si O O Si Si O O O O O O Si O O Si Si O O O Si O O Si Si Si Si O O O Si Si O O O O O O O O O Si O Si O O O O O O Si Si Si O Si O Si O Si O O Si O Si Si O O O O O O O Hf Hf O O O Hf O O O Hf O Hf Hf O O O O Hf O Hf O O Hf O Hf O Hf O O Hf O Hf O O O O O O Hf O O O O Hf Hf Hf O O O O O Hf O Hf O O O Hf Hf Hf O O Hf O Hf O O O O O O Ce Ce Ce O Lu O O Ce O O O O O Ce O O O O Lu O O Ce", "tags": "01010100010011000111100111110000001010000111001100110011100000001111001121211112211112222111111121111222212212222111221122211112121121122122112111111111111111111111111", "positions_angstrom": [[1.491, 1.993, 9.076], [3.332, 3.536, 13.192], [9.067, 2.102, 5.57], [6.117, 7.961, 11.691], [9.126, 8.83, 7.728], [0.802, 0.085, 16.337], [10.117, 4.784, 8.452], [3.852, 3.66, 6.739], [1.049, 8.034, 7.794], [5.103, 8.308, 10.501], [8.272, 7.332, 5.727], [5.706, 0.946, 8.297], [7.106, 2.188, 9.98], [0.171, 10.178, 9.296], [5.2, 6.271, 7.354], [8.322, 10.027, 5.532], [3.523, 3.583, 8.299], [0.715, 0.979, 10.115], [10.467, 10.506, 14.938], [0.33, 4.123, 12.352], [9.126, 9.391, 11.869], [2.605, 4.09, 5.827], [10.39, 8.672, 8.73], [1.646, 0.369, 11.273], [7.627, 7.354, 11.297], [7.121, 2.499, 11.574], [7.766, 10.232, 11.644], [9.808, 3.524, 11.296], [1.323, 4.971, 6.201], [8.034, 4.657, 5.924], [4.728, 7.453, 6.348], [4.507, 6.543, 8.801], [7.152, 0.854, 9.048], [3.943, 8.838, 6.644], [2.581, 7.489, 10.36], [4.949, 4.838, 6.649], [9.97, 4.655, 10.044], [9.481, 3.463, 7.748], [6.614, 1.457, 5.851], [8.233, 0.871, 7.829], [0.058, 4.29, 5.462], [7.434, 10.137, 10.056], [2.199, 6.142, 13.417], [3.864, 7.857, 9.489], [1.112, 4.947, 7.829], [1.286, 8.006, 6.182], [10.067, 1.986, 10.752], [1.003, 0.499, 13.774], [4.82, 10.1, 6.217], [6.773, 6.34, 7.615], [3.659, 2.36, 10.681], [10.007, 7.688, 9.96], [9.26, 3.594, 6.131], [5.319, 1.043, 6.707], [2.702, 3.03, 9.558], [5.669, 2.707, 12.248], [2.22, 0.059, 12.775], [9.29, 6.03, 7.812], [9.034, 8.709, 6.103], [0.013, 8.662, 5.454], [8.076, 6.075, 6.731], [2.578, 8.879, 5.793], [1.52, 6.485, 5.704], [8.101, 0.973, 6.206], [6.59, 9.398, 12.409], [4.036, 2.419, 12.267], [9.21, 7.827, 11.368], [5.591, 7.213, 13.008], [3.565, 8.89, 8.223], [4.25, 2.17, 6.311], [2.631, 9.046, 13.078], [9.821, 7.017, 16.914], [7.294, 5.422, 23.698], [3.517, 1.732, 18.839], [4.582, 5.659, 23.798], [2.655, 3.534, 18.333], [2.605, 3.296, 16.362], [9.378, 2.818, 17.075], [1.007, 2.384, 18.726], [4.699, 1.756, 23.837], [8.606, 0.307, 23.84], [2.156, 7.423, 15.688], [8.163, 3.938, 20.699], [3.136, 7.576, 17.382], [1.458, 8.42, 18.206], [7.364, 7.349, 23.011], [1.8, 3.615, 22.229], [5.66, 7.372, 24.231], [0.38, 3.539, 23.817], [6.444, 6.668, 20.241], [2.202, 5.739, 18.063], [5.066, 8.662, 20.217], [8.758, 6.367, 14.544], [5.515, 9.664, 17.143], [8.703, 1.292, 21.449], [9.878, 4.974, 18.838], [9.956, 9.13, 23.633], [9.873, 8.983, 14.664], [5.525, 1.934, 19.266], [5.666, 3.576, 20.427], [10.256, 9.107, 20.377], [8.423, 8.107, 24.404], [8.709, 6.232, 21.867], [9.572, 5.159, 23.392], [6.089, 2.006, 22.404], [0.534, 6.633, 18.671], [3.113, 2.166, 22.756], [5.292, 5.446, 21.983], [4.737, 4.07, 18.15], [2.728, 5.072, 23.235], [3.377, 0.048, 23.997], [8.881, 9.063, 21.922], [6.784, 3.928, 22.25], [6.542, 8.768, 18.637], [3.807, 9.615, 21.673], [2.861, 4.269, 20.373], [10.655, 6.819, 23.877], [4.572, 8.986, 23.467], [2.565, 4.454, 14.793], [7.957, 7.818, 17.576], [5.029, 3.706, 24.312], [5.89, 0.067, 23.958], [8.417, 3.346, 23.296], [6.694, 7.026, 16.01], [9.109, 7.693, 19.31], [8.225, 5.778, 19.952], [7.493, 2.017, 18.627], [9.784, 1.851, 23.174], [4.202, 5.523, 15.404], [0.604, 0.401, 23.785], [3.97, 9.295, 18.475], [4.631, 5.412, 19.978], [7.226, 0.166, 22.332], [5.695, 5.27, 16.752], [7.515, 5.81, 17.95], [3.275, 7.399, 23.693], [2.086, 0.27, 22.264], [0.806, 7.347, 20.557], [1.692, 6.877, 22.486], [6.197, 8.82, 22.064], [0.716, 1.954, 21.655], [0.49, 5.149, 21.885], [1.234, 8.846, 22.6], [5.896, 0.297, 20.328], [10.144, 7.054, 12.401], [1.432, 5.902, 11.395], [1.696, 0.267, 18.26], [7.68, 8.02, 14.392], [7.756, 1.174, 12.295], [0.411, 7.049, 14.57], [3.584, 0.984, 12.899], [9.881, 10.55, 19.008], [7.711, 1.722, 16.374], [2.162, 4.361, 10.27], [3.76, 7.16, 20.601], [7.443, 9.444, 16.281], [0.592, 4.963, 15.316], [7.091, 3.885, 16.035], [9.438, 2.322, 19.52], [5.626, 1.107, 17.15], [4.781, 6.587, 18.096], [8.242, 3.644, 11.783], [1.477, 10.205, 20.404], [3.704, 7.597, 14.128], [4.396, 8.653, 15.902], [9.14, 0.956, 14.979], [9.211, 4.831, 16.391]]}, "run_times": ["melt and quench of 2 cells with the learned potential PET-MAD, 64 runs (167 atoms): 2,022 to 11,481 s each on 4 vCPUs (AMD EPYC, Intel Xeon).", "r²SCAN relaxation, 128 runs (167 atoms): 419 to 11,751 s each on 16 vCPUs (AMD EPYC, Intel Xeon).", "HSE06 single point, 4 runs (167 atoms): 603 to 1,278 s each on 16 vCPUs (AMD EPYC, Intel Xeon)."]}